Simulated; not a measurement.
{"film": "CuAl2", "face": "θ-CuAl₂(101)", "precursor": "Cu(P(CH3)3)Cp", "co_reactants": ["Al(CH3CH(CH2)CH3)3"], "abbreviations": {"CH3CH(CH2)CH3": "isobutyl, C4H9", "CpH": "cyclopentadiene, C5H6", "Cp": "cyclopentadienyl, C5H5"}, "about": "A calculated cycle of thermal atomic layer deposition (ALD), in growth on one face of the film itself, so it says nothing of nucleation on another material. Its values are calculated, and use a measurement only where they say so. The precursor and the process may never have been tried, and volatility wasn't calculated. * marks an adsorbed species, (g) a gas and (s) a solid. Formulas show which atoms are joined, and no multiple bonds.", "caveat": "In rev-vdW-DF2's tests of this slab with Cl, CO and an adatom, a finer k-mesh than the energies' moved an energy of adsorption by up to 0.03 eV (2.5%), a wider cell (where the site was the same) by 0.01 eV (1.1%), and more held layers by 0.11 eV (10.4%), where the percentages are of those energies' mean size. By rev-vdW-DF2's static energies this ending would take up more Al even at the film's Al-poor limit, so a lone fragment here binds to a face that would probably be partly covered. The film is taken to be this form of the crystal, though it may grow in another, or be amorphous.", "series": ["Thermal ALD on θ-CuAl₂(101) with Al(CH3CH(CH2)CH3)3, in which the metal's precursor changes", "Thermal ALD on θ-CuAl₂(101) from Cu(P(CH3)3)Cp, in which the co-reactant changes", "Thermal ALD from Cu(P(CH3)3)Cp and Al(CH3CH(CH2)CH3)3, in which the film or its face changes"], "conditions": "Cu(P(CH3)3)Cp at 10 Pa for 2 s, then Al(CH3CH(CH2)CH3)3 at 100 Pa for 10 s, each followed by 5 s in vacuum.", "method": {"slab": "The slab was cut from the crystal at rev-vdW-DF2's lattice (a = 6.044, c = 4.870 Å), and is 6.3 Å thick, with its lowest 42% of atoms held and Al and Cu outermost. In rev-vdW-DF2 its surface energy is 20% above that of the lowest face that was tried, (001), at chemical potentials midway between those of the film's equilibria with its two neighbouring solids.", "dft": "Plane-wave PAW DFT in our DFT code. Each adsorbed fragment and each step was calculated alone on a slab about 11 to 14 Å wide. Learned potentials proposed poses and paths, and rev-vdW-DF2 gave the structures and the adsorbates' harmonic vibrations. r²SCAN+rVV10, optB88-vdW and RPBE are single points on those. optB88-vdW is close kin to rev-vdW-DF2, so their agreement shows little. RPBE has no dispersion, and can leave a molecule unbound on those structures, which acts as a false barrier to its landing, so its kinetics means little for bulky precursors.", "network": "The steps were listed by rule: the loss of each ligand, the scissions of small fragments, chosen transfers of H and of ligands, and the ways to volatile products. A step outside that list may be faster. A metal complex or silane that any of our cycles doses is taken only in the pose in which it lands, even where a step makes it on the face. Some have a form that is lower by 0.2 to about 2 eV, so such a step can be far too slow. A larger ligand breaks down only by the one or two routes that a rough search with the learned potential PET-MAD found easiest, and takes H in one order. That choice matters: for one Ru precursor, adding other cycles' carbon fragments cut the growth 7 to 600 times, and the precursor's own deposition thousands of times. The co-reactant by itself runs on all this cycle's steps, which depend on the precursor's ligands, so its own deposit, and whether growth counts as self-limited, can differ greatly between cycles on one face.", "rates": "Harmonic transition-state theory, on the adsorbates' own modes less a saddle's lowest, with those under 50 cm⁻¹ raised to that, and ideal gases with their full entropy. There's no tunnelling, and equivalent paths count once. Diffusion and a molecule's landing in its adsorbed state are assumed to have no barrier. An atom joins or leaves a solid, with no barrier, as a bare adatom. On a flat face a lone one usually lies well above the solid, so the last ligand may leave more easily at a real step or island. A metal atom can also do so with one of the face's O, as at a kink, and in a further run with one halogen. Either can give etching, which may or may not be real. Where DFT's layers of a compound film's own elements, or of Al or Zn, gather into islands, atoms also pass straight between those and the solids, which can speed etching as well as growth, though a step's values are a lone adatom's. Other atoms first have to leave theirs.", "simulation": "Our own mean-field rate equations, with 15 sites a nm² and nothing fitted to measurements, ran from the clean face for up to 100 cycles. Residues can go on building up for thousands, so even a growth that isn't marked as still changing may later fall, or stop. By-products never return, one with a metal, Si or B but no C or H leaves no faster than its vapour pressure in that functional allows (where it isn't also a reactant, and the calculated solids and 100 Pa of O2 can make it up; RPBE's is often many powers of ten above the others', and can give false etching), and the face keeps its structure. In a cycle, residues stay on top and block the face, and a solid that their chemical potentials favour is only noted. The precursor was also run by itself, on the steps that all its cycles on this face share, and once more with its metal's carbides, nitrides, oxides and phosphides free to grow and one atomic layer of the film within reach. Any carbon of its own can also become graphite, with no barrier, in a third such run, and in no other. In those three its own O, and its N except on a nitride, are crowded as its other fragments are. No other solid has a surface of its own, so the model can miss the growth of an oxide that ends a real window. The cycles ended sooner only where they repeated exactly, or were very slow to integrate. Any others are marked as still changing if their deposit varied by over 5% plus 0.005 atoms a nm² in the last 30, unless they swing. A swing's mean can depend on the time steps. The metal and each calculated compound of the film's two elements can grow, with no barrier to nucleation or to mixing, though a bare metal atom reaches a compound only through its pure solid, and one atomic layer of the earlier film can react in each cycle, or in the whole of a reactant's run by itself. Many windows rest on that depth. Bare foreign adatoms that are under 1e-20 a site name no solid, unless the face also holds islands of them, or bare carbon chains.", "crowding": "A fragment's binding weakens as in DFT's layers of it, or of one with the same two or more atoms other than H, and steeply beyond the densest, which a small cell can make too sharp for a large ligand. Any other, and NH3, is raised by the layer's spreading pressure times its van der Waals footprint, and if it's volatile by at most its binding. Any attraction in DFT's layers is left out, unless single atoms gather into islands. A gas with a calculated vapour pressure counts as volatile above 1e-4 Pa, a sharp switch that can itself start or stop the growth. Only this cycle's own layers lend their curves, so another cycle on this face may crowd the same fragment differently. A molecule that may lie on top of the layer takes almost no room, so one that evaporates slowly can pile up past a layer. A metal complex's saddle is raised as its reactants are, and any other by the mean of its two sides. There are no hydrogen bonds between unlike species, so NH3 and H2O are hindered too much. In 5678 of our rev-vdW-DF2 calculations of a fragment or a saddle in a layer of another, made after this rule was chosen, the mean rise was 0.52 eV, and 0.80 eV by this rule, whose mean error was 0.50 eV (77% of the rises' mean size). 40% of those layers were of O, CO, Cl or F, and 75% on pure metals. A full layer can jam, since a step's products need their whole size in it, which can give a false lack of growth. Growth can be very sensitive to those sizes: making one residue 7% smaller cut one cycle's a hundredfold, and giving fragments that differ only in H their own sizes, in place of one, moved some onsets by over 200 K, in several functionals alike. The model also assumes that H crowds only H, that bare metal atoms crowd only each other, that a co-reactant's own O, N, halogen, Si, B, Al or Zn species crowd only each other (but for O beside a halide or oxide precursor), and that all the rest crowd each other. In DFT's layers those groups do crowd each other. The assumption stands in for a real layer's defects and for reactions on top of it, so the groups' amounts can add up to more than a real face holds. One further run has a single group. Where a layer was calculated in two cells, and its lone fragment binds more strongly in the wider one than in the narrower, that gain is left out, as is any smaller repulsion."}, "checks_against_measurements": ["This model missed our pass mark against published processes (70% of each outcome right, and temperatures within 50 K, better than guessing their median and 75% in order). So did an earlier version, whose cases guided its changes. It ran at its own doses, on flat faces, and is fitted to no case, but wasn't built blind to any. Growth counted, self-limited or not, at any temperature that the paper tried, unless one foreign solid stayed favoured. The figures are rev-vdW-DF2's. Its new cases are too few for a pass. Of 6 processes that grew the metal, it grew it in 3, but all of those are just old cases with one more dose. In 6 that grew an oxide or a nitride, it grew no metal, but nothing else either. For 7 precursors, its temperatures of decomposition were a mean 219 K from the published ones (42% of the absolute temperature; +162 K with its sign), or 120 K (23%; +40 K) if their carbon can become graphite, against 85 K for guessing their median. Many of the published ones are only upper bounds, and one is disputed. On the old cases, which are no test of the changes, it grew the metal in 19 of the 24 that did (RPBE in 4, and rev-vdW-DF2 in 2 if every adsorbate crowds every other), and wrongly in 3 of the 11 that didn't. It was off by 78 K (16%; +58 K) in 18 lowest reported temperatures of growth, against 47 K for guessing, and by 267 K (50%; +255 K) in 8 of decomposition, or 126 K (24%; +37 K) with graphite, against 86 K. Temperatures outside 50 to 650 °C count as those ends, and without graphite 9 of the 15 precursors didn't decompose below 650 °C. Most of the processes that grew the metal burn the ligands of Ru, Rh or Ir, and none confirms the model's growth from a chloride, or of a silicide or an aluminide.", "The model also missed our pass mark on published processes for Co, Cu, Ni, Pt, W and four nitrides, with no silicide or aluminide among them. They were listed beforehand, but the model was then changed after runs on closely related cycles, and a few weren't calculated. In rev-vdW-DF2 it grew the metal in 13 of 15 that did (7 if every adsorbate crowds every other, and 4 in RPBE), though two of those were only a Cu precursor's own decomposition. The count stayed at 13 until more of nitrogen's steps were added, which made it 14, but that came after these results had been seen, so the gain is no test. It grew the metal in just 2 of 12 more that had been set aside as poorer tests. It grew a conducting nitride in 2 of 10 that did, and only from 450 °C. Of 28 that gave an oxide, another nitride or nothing, it wrongly grew the conductor in 11 (4 with that crowding), and nothing in 14. With O₂ or O₃ as the only co-reactant, all 12 processes of Co, Cu, Ni and W really gave oxides, but it gave the metal in 7. It was off by a mean 122 K (23% of the absolute temperature; +89 K with its sign) in 11 lowest reported temperatures of growth, most of all on the nitrides, against 79 K for guessing their median. In 11 temperatures of decomposition, many only bounds and none on Cu or Ni, it was off by 264 K (51%; +264 K), or 135 K (26%; +84 K) with graphite, against 66 K. Those figures count as 650 °C the 2 that didn't grow below that, and the 7 that didn't decompose (1 with graphite).", "Against the tabulated enthalpies of 26 whole reactions of 12 precursors (halides, carbonyls and RuO₄), for each molecule of precursor, the mean absolute error was 1.57 eV (47% of the mean size) in rev-vdW-DF2, 1.59 (47%) in r²SCAN+rVV10, 1.94 (57%) in optB88-vdW and 1.76 (52%) in RPBE. Every one was too far uphill in every method, so the methods' spread doesn't show this error. VASP repeated three of them in all but RPBE, and was a further 0.05 to 0.36 eV uphill (2% to 13% of the error). In rev-vdW-DF2, 93 differences between them of over 0.3 eV (5.1 on average) were 15% off, and 95% had the right sign. So rev-vdW-DF2 missed our pass mark (0.5 eV and 15%). For 3 that burn two precursors' ligands, the mean absolute error was 5.53 eV (8.9% of the mean size) in rev-vdW-DF2, 4.46 (7.1%) in r²SCAN+rVV10, 5.67 (9.1%) in optB88-vdW and 4.88 (7.8%) in RPBE. So rev-vdW-DF2 missed our pass mark (the same).", "Against 15 barriers of small molecules on Ru, Rh, Ir and NiAl, derived from measurements (three are those of functionals that match molecular beams, one of them RPBE), the mean absolute error was 0.41 eV (46% of the mean size) in rev-vdW-DF2, 0.50 (55%) in r²SCAN+rVV10, 0.35 (39%) in optB88-vdW and 0.16 (18%) in RPBE. On average rev-vdW-DF2 put the 7 from the gas 0.56 eV (77%) too low, the 5 splittings on the surface 0.29 eV (31%) too low and the 3 recombinations 0.28 eV (22%) too high. In rev-vdW-DF2, 29 differences between them of over 0.2 eV (0.87 on average) were 58% off, and 86% had the right sign. So rev-vdW-DF2 missed our pass mark (0.2 eV and 25%, with differences under 50% off and 85% right in sign). RPBE met it. Trends between faces are barely tested. No measured case had a halogen, a precursor or a large ligand, or was on Mo or a silicide.", "Against 9 binding energies of H, O and small molecules on Ru, Rh and Ir, derived from measurements, the mean absolute error was 0.33 eV (29% of the mean size) in rev-vdW-DF2, 0.49 (43%) in r²SCAN+rVV10, 0.33 (29%) in optB88-vdW and 0.29 (25%) in RPBE. In rev-vdW-DF2, all of them were too strong. RPBE's error is mostly that of NH₃ and two alkanes, which it binds too weakly or not at all. In rev-vdW-DF2, 7 differences between them of over 0.2 eV (0.61 on average) were 25% off, and 100% had the right sign. So rev-vdW-DF2 missed our pass mark (0.2 eV and 25%, with differences under 50% off and 85% right in sign). Trends between faces are barely tested. No measured case had a halogen, a precursor or a large ligand, or was on Mo or a compound."], "this_network": {"fragments": 76, "steps": {"with a saddle": 93, "with an estimated top": 2}, "layers": 13}, "how_steps_are_given": "Each functional's list is the reaction energy and the barrier (electronic, in eV), and log10 of the rate constant per second at 200, 300 and 400 °C. All are for the bare face, and count from reactants that lie apart, so crowding changes them. A rate is the constant times each reactant's coverage, and a landing's is for one site at its dose's pressure. The bonds and the prefactor are rev-vdW-DF2's, and the prefactor goes with the electronic barrier at 300 °C. The lists of fastest steps rank only scissions, chosen transfers and desorption, and not additions or most other reverse steps, which may be faster.", "cycle": {"simulation": "rev-vdW-DF2's at 75 °C", "outcome": "self-limited growth, off the film's composition", "its last cycle's balance for each Cu atom, to two figures, without traces but with side reactions, which an endless supply of gas can make huge": "0.69 Al(CH3CH(CH2)CH3)3(g) + Cu(P(CH3)3)Cp(g) → 0.22 Cu3Al(s) + 0.34 Cu(s) + 0.47 Al(CH3CH(CH2)CH3)2Cp(g) + 0.53 CpH(g) + 1.1 CH3C(CH2)CH3(g) + P(CH3)3(g) + 0.3 H2(g)", "route": "One closed route along that cycle's net flows, for one unit of Cu3Al. Others run beside it, so its net reaction needn't be the balance.", "net": {"reaction": "Al(CH3CH(CH2)CH3)3(g) + 3 Cu(P(CH3)3)Cp(g) → Cu3Al(s) + 3 CpH(g) + 3 CH3C(CH2)CH3(g) + 3 P(CH3)3(g)", "electronic energy, and free energy at 200, 300 and 400 °C with each gas at 1 bar, in eV": {"rev-vdW-DF2": [0.25, -3.53, -4.24, -4.93], "r²SCAN+rVV10": [0.58, -3.21, -3.91, -4.61], "optB88-vdW": [0.35, -3.44, -4.14, -4.84], "RPBE": [-0.48, -4.26, -4.97, -5.66]}, "agreement": "The functionals agree on the sign at 300 °C, where they differ by up to 1.06 eV, or 25% of its mean size.", "by_other_methods": {"about": "Enthalpy at 298 K, partly from measurement. The gases and the solid's free atoms are in each method, in Gaussians, with rev-vdW-DF2's vibrations. The atoms condense by their elements' measured enthalpies of sublimation (CRC Handbook, 2000), and a compound forms from its elements in rev-vdW-DF2. It has no spin–orbit coupling, whose lowering of a heavy atom would put deposition further downhill. No rate or simulation uses it. Against the tabulated enthalpies of 12 reductions of gaseous halides and oxides by H₂, the mean absolute error was 0.46 eV (20% of the mean size) in ωB97M-V, 0.55 (23%) in ωB97M(2) and 0.35 (15%) in CCSD(T). So ωB97M-V missed our pass mark (0.5 eV and 15%). On the 26 reactions by which the slabs' methods were checked, the mean absolute error was 0.72 eV (21% of the mean size) in ωB97M-V, 0.85 (25%) in ωB97M(2) and 0.32 (9.4%) in CCSD(T). On the 3 that burn ligands, the mean absolute error was 1.68 eV (2.7% of the mean size) in ωB97M-V, 1.68 (2.7%) in ωB97M(2) and 0.32 (2.1%) in CCSD(T) (on the 1 that gave a value). No scored case had Rh or Ir.", "enthalpy_at_25_°C_eV": {"CCSD(T)": 1.91, "ωB97M-V": 0.61, "ωB97M(2)": 2.15}}}, "doses": [{"dose": "Cu(P(CH3)3)Cp", "sum": "3 Cu(P(CH3)3)Cp(g) + 3 H* → 3 Cu(s) + 3 CpH(g) + 3 P(CH3)3(g)", "steps": [{"step": "Cu(P(CH3)3)Cp(g) → Cu(P(CH3)3)(Cp)*", "times": "3", "rev-vdW-DF2": [-1.72, 0.0, 3.8, 3.7, 3.7], "r²SCAN+rVV10": [-1.92, 0.0, 3.8, 3.7, 3.7], "optB88-vdW": [-1.87, 0.0, 3.8, 3.7, 3.7], "RPBE": [-0.32, 0.0, 1.7, 1.3, 1.1]}, {"step": "Cu(P(CH3)3)(Cp)* → Cu(P(CH3)3)* + (Cp)*", "times": "3", "rev-vdW-DF2": [-0.94, 0.06, 11.7, 11.8, 11.9], "r²SCAN+rVV10": [-1.16, 0.03, 12.0, 12.1, 12.2], "optB88-vdW": [-0.83, 0.06, 11.7, 11.8, 11.9], "RPBE": [-0.85, 0.1, 11.3, 11.5, 11.6], "bonds_at_the_saddle": "Cu–C 2.54 Å", "log10_prefactor": 12.4}, {"step": "Cu(P(CH3)3)* → Cu* + P(CH3)3*", "times": "3", "rev-vdW-DF2": [0.28, 0.69, 5.2, 6.5, 7.3], "r²SCAN+rVV10": [0.28, 4.6, 6.0, 7.0], "optB88-vdW": [0.3, 0.7, 5.1, 6.4, 7.3], "RPBE": [0.29, 0.77, 4.3, 5.7, 6.7], "bonds_at_the_saddle": "Cu–P 2.63 Å", "log10_prefactor": 12.5}, {"step": "(Cp)* + H* → CpH*", "times": "3", "rev-vdW-DF2": [0.37, 0.92, 3.8, 5.4, 6.6], "r²SCAN+rVV10": [0.47, 1.13, 1.6, 3.6, 5.1], "optB88-vdW": [0.37, 0.94, 3.6, 5.3, 6.5], "RPBE": [0.43, 0.79, 5.2, 6.7, 7.7], "bonds_at_the_saddle": "C–H 1.49 Å", "log10_prefactor": 13.6}, {"step": "CpH* → CpH(g)", "times": "3", "rev-vdW-DF2": [0.69, 0.69, 11.2, 12.3, 13.1], "r²SCAN+rVV10": [0.94, 0.94, 8.5, 10.1, 11.2], "optB88-vdW": [0.69, 0.69, 11.2, 12.3, 13.1], "RPBE": [-0.35, 0.0, 13.0, 13.1, 13.1], "log10_prefactor": 18.4}, {"step": "P(CH3)3* → P(CH3)3(g)", "times": "3", "rev-vdW-DF2": [1.22, 1.22, 4.3, 6.4, 7.8], "r²SCAN+rVV10": [1.46, 1.46, 1.7, 4.3, 6.0], "optB88-vdW": [1.22, 1.22, 4.4, 6.4, 7.8], "RPBE": [0.47, 0.47, 12.4, 13.0, 13.1], "log10_prefactor": 17.1}, {"step": "Cu* → Cu(s)", "times": "3", "reaction_energy_eV": {"rev-vdW-DF2": 0.0, "r²SCAN+rVV10": 0.02, "optB88-vdW": -0.02, "RPBE": 0.13}}]}, {"dose": "Al(CH3CH(CH2)CH3)3", "sum": "3 Cu(s) + Al(CH3CH(CH2)CH3)3(g) → Cu3Al(s) + 3 CH3C(CH2)CH3(g) + 3 H*", "steps": [{"step": "Al(CH3CH(CH2)CH3)3(g) → Al(CH3CH(CH2)CH3)3*", "rev-vdW-DF2": [-1.13, 0.0, 4.8, 4.7, 4.7], "r²SCAN+rVV10": [-1.15, 0.0, 4.8, 4.7, 4.7], "optB88-vdW": [-1.31, 0.0, 4.8, 4.7, 4.7], "RPBE": [0.48, 0.48, -5.6, -4.6, -3.9]}, {"step": "Al(CH3CH(CH2)CH3)3* → Al(CH3CH(CH2)CH3)2* + CH3CH(CH2)CH3*", "rev-vdW-DF2": [-0.6, 0.06, 11.0, 11.2, 11.3], "r²SCAN+rVV10": [-0.83, 0.0, 11.9, 11.9, 11.9], "optB88-vdW": [-0.55, 0.09, 10.8, 10.9, 11.1], "RPBE": [-0.77, 0.21, 9.5, 9.9, 10.2], "bonds_at_the_saddle": "Al–C 2.10 Å", "log10_prefactor": 11.7}, {"step": "Al(CH3CH(CH2)CH3)2* → Al(CH3CH(CH2)CH3)* + CH3CH(CH2)CH3*", "rev-vdW-DF2": [-0.03, 0.51, 7.2, 8.1, 8.8], "r²SCAN+rVV10": [-0.21, 0.35, 8.9, 9.6, 10.0], "optB88-vdW": [0.1, 0.59, 6.4, 7.4, 8.2], "RPBE": [-0.27, 0.58, 6.5, 7.5, 8.3], "bonds_at_the_saddle": "Al–C 2.67 Å", "log10_prefactor": 12.6}, {"step": "Al(CH3CH(CH2)CH3)* → Al* + CH3CH(CH2)CH3*", "rev-vdW-DF2": [0.06, 0.76, 4.5, 5.9, 6.8], "r²SCAN+rVV10": [-0.02, 0.8, 4.1, 5.5, 6.5], "optB88-vdW": [0.06, 0.78, 4.3, 5.7, 6.7], "RPBE": [0.2, 0.97, 2.2, 4.0, 5.2], "bonds_at_the_saddle": "Al–C 2.37 Å", "log10_prefactor": 12.5}, {"step": "CH3CH(CH2)CH3* → CH3C(CH2)CH3* + H*", "times": "3", "rev-vdW-DF2": [0.55, 1.03, 3.1, 4.8, 6.0], "r²SCAN+rVV10": [0.52, 1.12, 2.2, 4.0, 5.3], "optB88-vdW": [0.56, 1.07, 2.7, 4.4, 5.7], "RPBE": [0.58, 1.19, 1.5, 3.4, 4.8], "bonds_at_the_saddle": "C–H 1.70 Å", "log10_prefactor": 13.9}, {"step": "CH3C(CH2)CH3* → CH3C(CH2)CH3(g)", "times": "3", "rev-vdW-DF2": [0.47, 0.47, 11.3, 11.9, 12.4], "r²SCAN+rVV10": [0.57, 0.57, 10.2, 11.0, 11.6], "optB88-vdW": [0.52, 0.52, 10.7, 11.5, 12.0], "RPBE": [-0.16, 0.0, 13.0, 13.1, 13.1], "log10_prefactor": 16.1}, {"step": "3 Cu(s) + Al* → Cu3Al(s)", "reaction_energy_eV": {"rev-vdW-DF2": -0.78, "r²SCAN+rVV10": -0.77, "optB88-vdW": -0.75, "RPBE": -0.78}}]}]}, "competing_reactions": {"fastest_steps_of_each_reactant_and_ligand": {"Cu(P(CH3)3)(Cp)*": [{"step": "Cu(P(CH3)3)(Cp)* → Cu(P(CH3)3)* + (Cp)*", "values": "as above"}, {"step": "Cu(P(CH3)3)(Cp)* → Cu(Cp)* + P(CH3)3*", "rev-vdW-DF2": [-0.75, 0.57, 7.0, 8.0, 8.7], "r²SCAN+rVV10": [-1.02, 0.66, 6.0, 7.2, 8.0], "optB88-vdW": [-0.61, 0.57, 7.0, 8.0, 8.8], "RPBE": [-0.57, 0.56, 7.0, 8.1, 8.8], "bonds_at_the_saddle": "Cu–P 2.92 Å", "log10_prefactor": 13.0}, {"step": "Cu(P(CH3)3)(Cp)* + H* → Cu(P(CH3)3)* + CpH*", "note": "Its top isn't a converged saddle, but is held where a learned potential's was.", "rev-vdW-DF2": [-0.58, 5.0, 6.4, 7.3], "r²SCAN+rVV10": [-0.69, 0.81, 4.4, 5.8, 6.9], "optB88-vdW": [-0.46, 0.73, 5.1, 6.5, 7.4], "RPBE": [-0.42, 0.69, 5.6, 6.9, 7.8], "log10_prefactor": 12.9}, {"step": "Cu(P(CH3)3)(Cp)* → Cu(P(CH3)3)Cp(g)", "rev-vdW-DF2": [1.72, 1.72, 0.1, 3.1, 5.2], "r²SCAN+rVV10": [1.92, 1.92, -2.0, 1.4, 3.8], "optB88-vdW": [1.87, 1.87, -1.5, 4.1], "RPBE": [0.32, 0.32, 13.0, 13.1, 13.1], "log10_prefactor": 18.3}], "Al(CH3CH(CH2)CH3)3*": [{"step": "Al(CH3CH(CH2)CH3)3* → Al(CH3CH(CH2)CH3)2* + CH3CH(CH2)CH3*", "values": "as above"}, {"step": "Al(CH3CH(CH2)CH3)3* → Al(CH3CH(CH2)CH3)3(g)", "rev-vdW-DF2": [1.13, 1.13, 6.3, 8.3, 9.7], "r²SCAN+rVV10": [1.15, 1.15, 6.1, 8.1, 9.5], "optB88-vdW": [1.31, 1.31, 4.4, 6.7, 8.3], "RPBE": [-0.48, 0.0, 13.0, 13.1, 13.1], "log10_prefactor": 18.2}], "P(CH3)3*": [{"step": "P(CH3)3* → P(CH3)3(g)", "values": "as above"}, {"step": "P(CH3)3* → P(CH3)2* + CH3*", "rev-vdW-DF2": [-0.06, -6.0, -2.7, -0.4], "r²SCAN+rVV10": [-0.16, 1.9, -7.0, -3.6, -1.1], "optB88-vdW": [-0.1, 1.81, -6.0, -2.7, -0.4], "RPBE": [-0.01, 2.01, -8.1, -4.5, -1.9], "bonds_at_the_saddle": "P–C 2.46 Å", "log10_prefactor": 13.2}], "(Cp)*": [{"step": "(Cp)* → cyclo[CCHCHCHCH]* + H*", "rev-vdW-DF2": [0.3, 1.46, -0.9, 1.5, 3.3], "r²SCAN+rVV10": [0.29, 1.49, -1.3, 1.2, 3.0], "optB88-vdW": [0.26, 1.5, -1.4, 1.2, 3.0], "RPBE": [0.31, 1.38, -0.1, 2.2, 3.8], "bonds_at_the_saddle": "C–H 1.80 Å", "log10_prefactor": 14.4}], "CH3CH(CH2)CH3*": [{"step": "CH3CH(CH2)CH3* → CH3C(CH2)CH3* + H*", "values": "as above"}]}, "the_precursor_alone": {"about": "One dose and purge of the precursor on the clean face at 400 °C, in rev-vdW-DF2's simulation.", "gases_given_off_less_taken_up_per_nm2": {"Cu(P(CH3)3)Cp(g)": -23, "P(CH3)3(g)": 23, "AlCp(g)": 10, "CpH(g)": 8.5, "H2(g)": 0.024}, "left_on_each_nm2": {"Cu*": 6.5, "cyclo[CCCHCHCH]*": 4.2, "C*": 0.089}, "one_of_its_routes": "Cu(P(CH3)3)Cp(g) → Cu(s) + 2/3 CpH(g) + P(CH3)3(g) + 1/3 cyclo[CCCHCHCH]*", "steps": [{"step": "Cu(P(CH3)3)Cp(g) → Cu(P(CH3)3)(Cp)*", "values": "as above"}, {"step": "Cu(P(CH3)3)(Cp)* → Cu(P(CH3)3)* + (Cp)*", "values": "as above"}, {"step": "Cu(P(CH3)3)* → Cu* + P(CH3)3*", "values": "as above"}, {"step": "(Cp)* → cyclo[CCHCHCHCH]* + H*", "times": "1/3", "values": "as above"}, {"step": "cyclo[CCHCHCHCH]* → cyclo[CCCHCHCH]* + H*", "times": "1/3", "rev-vdW-DF2": [0.25, 1.39, 0.0, 2.3, 4.0], "r²SCAN+rVV10": [0.05, 1.38, 0.2, 2.4, 4.0], "optB88-vdW": [0.28, 1.4, -0.1, 2.2, 3.8], "RPBE": [0.34, 1.38, 0.1, 2.4, 4.0], "bonds_at_the_saddle": "C–H 1.67 Å", "log10_prefactor": 14.6}, {"step": "(Cp)* + H* → CpH*", "times": "2/3", "values": "as above"}, {"step": "CpH* → CpH(g)", "times": "2/3", "values": "as above"}, {"step": "P(CH3)3* → P(CH3)3(g)", "values": "as above"}, {"step": "Cu* → Cu(s)", "values": "as above"}]}, "by_thermodynamics": {"about": "Each reactant's most favourable overall reaction by itself or with the film, whatever its rate, among the calculated solids and this network's gases, by rev-vdW-DF2's free energy at 300 °C.", "Cu(P(CH3)3)Cp": {"reaction": "38/3 CuAl2(s) + Cu(P(CH3)3)Cp(g) → 8/3 Al4C3(s) + 41/3 CuAl(s) + AlP(s) + 7 H2(g)", "electronic energy, and free energy at 200, 300 and 400 °C with each gas at 1 bar, in eV": {"rev-vdW-DF2": [-4.44, -8.19, -8.65, -9.12], "r²SCAN+rVV10": [-5.61, -9.37, -9.83, -10.3], "optB88-vdW": [-6.18, -9.93, -10.39, -10.86], "RPBE": [-0.82, -4.57, -5.03, -5.5]}, "agreement": "The functionals agree on the sign at 300 °C, where they differ by up to 5.36 eV, or 63% of its mean size."}, "Al(CH3CH(CH2)CH3)3": {"reaction": "15 CuAl2(s) + Al(CH3CH(CH2)CH3)3(g) → 4 Al4C3(s) + 15 CuAl(s) + 27/2 H2(g)", "electronic energy, and free energy at 200, 300 and 400 °C with each gas at 1 bar, in eV": {"rev-vdW-DF2": [-0.11, -8.96, -10.18, -11.41], "r²SCAN+rVV10": [-1.22, -10.07, -11.29, -12.53], "optB88-vdW": [-2.21, -11.07, -12.28, -13.52], "RPBE": [4.14, -4.71, -5.93, -7.16]}, "agreement": "The functionals agree on the sign at 300 °C, where they differ by up to 6.35 eV, or 64% of its mean size."}}, "decomposition_in_the_gas": {"method": "Single points in Gaussian bases in our DFT code, on PBE0-D3(BJ) structures, for the single steps that a search with the learned potential OrbMol-v2 found likeliest. Saddles have transition-state theory's rates, and bonds that break without one a ceiling, from rejoining at every collision. The rates are for 10 Pa of the vapour in 100 Pa of N2, and are forward ones alone, so less is lost where the products rejoin. Surfaces, chains and routes of several steps aren't counted, and can be far faster. Against 5 measured rates of silanes' and aluminium alkyls' eliminations at high pressure, the rates were off by a mean factor of 18.1 in ωB97M-V, 19.8 in PBE0-D3(BJ) and 86.0 in r²SCAN-D4. As free-energy barriers, in ωB97M-V, 8 differences between them of over 0.2 eV (0.68 on average) were 29% off, and 100% had the right sign. So ωB97M-V missed our pass mark (tenfold, with differences under 50% off and 85% right in sign). No transition metal's rate was checked, nor the slowing at low pressure. These rates aren't in the simulation.", "Cu(P(CH3)3)Cp": {"fastest_at_400_°C": "Cu(P(CH3)3)Cp → CuCp + P(CH3)3", "doubts": ["Some of these results are doubtful; see the notes after them."], "log10 of a ceiling on the calculated channels' forward rate per second at 200, 300 and 400 °C": {"ωB97M-V": [-5.2, -1.2, 1.6], "PBE0-D3(BJ)": [-7.0, -2.7, 0.3], "r²SCAN-D4": [-10.7, -5.7, -2.3], "ωB97M(2)": [-9.4, -4.7, -1.4], "CCSD(T)": [-8.1, -3.6, -0.4]}, "notes_on_the_results": {"doubts": ["ωB97M-V's energy of Cu(P(CH3)3)Cp → CuCp + P(CH3)3 is 26 kJ/mol below CCSD(T)'s 240 (both electronic), so the main value is unsure."]}}, "Al(CH3CH(CH2)CH3)3": {"fastest_at_400_°C": "Al(CH3CH(CH2)CH3)3 → AlH(CH3CH(CH2)CH3)2 + CH3C(CH2)CH3", "doubts": ["Some of these results are doubtful; see the notes after them."], "log10 of the calculated channels' forward rate per second at 200, 300 and 400 °C": {"ωB97M-V": [1.4, 3.6, 5.1], "PBE0-D3(BJ)": [2.2, 4.3, 5.7], "r²SCAN-D4": [3.6, 5.4, 6.4], "ωB97M(2)": [1.1, 3.3, 4.9], "CCSD(T)": [1.1, 3.3, 4.9]}, "notes_on_the_results": {"doubts": ["This molecule is one of the check's. At 140 °C and high pressure, ωB97M-V's rate for single molecules is 280 times too fast."]}}}}, "simulated_growth": {"about": "Simulated every 25 °C. Growth is the metal's atoms a nm² in the last cycle, and counts from 0.15. It's unlimited, as in chemical vapour deposition, if it's over 30 or if a dose of the precursor by itself still deposits over a quarter as much after 200 to 1,900 s of it, on the shared steps, which lack any traps or routes that this cycle's add. That deposit may then still be changing, by tenfold or more. What one reactant deposits otherwise is named at about that share, and etching is a net loss of the metal. Such rates assume an endless supply of gas. Self-limited growth needn't be saturated, since the cycle may clear the residues that stop a reactant by itself. A window is where growth is self-limited, the metal's share of the deposit is within 9 at.% of the film's, the precursor doesn't go on depositing with its residues, and no foreign solid is named. One is named only if it's favoured at the end of every dose (in unlimited growth, of the precursor's), among the elements and the incomplete set of compounds, nearly all binary, that were calculated. The face also has to hold over one atom a nm² of each of its foreign elements, even if only in whole ligands, so a solid may be favoured within a window too. Of several, the one that gains most for each of its atoms is named, though another may be more stable. All four functionals put every checked deposition from a halide, a carbonyl or RuO4 too far uphill, by about half of its enthalpy's mean size, so a lack of growth, or etching, may be false even where they agree.", "doubt": "As the precursor lands, a ligand already lets go of much of its hold on the metal, so its binding includes that, and its first barriers aren't those of the whole molecule. Whether a search finds such a form is partly chance, and can make similar precursors' binding differ by over 2 eV. The precursor's carbon has no sink in the model's main runs, so any that stays shuts the face, and limits the growth by assumption. A lack of deposition by the precursor alone, or a window's upper end, is therefore no sign that it's stable. In the other limit, if its carbon can also become graphite with no barrier, which may be too easy, the precursor alone first goes on depositing at 350 °C in rev-vdW-DF2. Only bare C atoms and chains become graphite, so any other fragments can jam the face, and delay that by over 100 K. In rev-vdW-DF2 at 100 to 400 °C a dose converts or removes nearly all of the main solid in the one layer within reach, so with a deeper reach it might go on. Near or below the simulated amounts of Cu* and CH3CH(CH2)CH3*, DFT's layers rebuild the face or react, so their saturation is unsure, and a real face may go on reacting.", "rev-vdW-DF2": {"outcomes": {"50 to 75 °C": "self-limited growth, off the film's composition", "100 °C": "growth, off the film's composition; a dose converts or removes nearly all of the main solid within reach, so the amounts may depend on that assumed depth; the co-reactant by itself, from the clean face, goes on depositing its own metal", "125 °C": "growth; a dose converts or removes nearly all of the main solid within reach, so the amounts may depend on that assumed depth; the co-reactant by itself, from the clean face, goes on depositing its own metal", "150 to 650 °C": "unlimited growth, off the film's composition, with solid C favoured; a dose converts or removes nearly all of the main solid within reach, so the amounts may depend on that assumed depth; the co-reactant by itself, from the clean face, goes on depositing its own metal"}, "°C": [100, 150, 200, 250, 300, 350, 400], "Cu in a cycle": [15, 31, 34, 40, 40, 41, 41], "Al in a cycle": [11, 300, 5100, 49000, 330000, 1400000, 2900000], "Cu from the precursor alone, with no sink for its carbon": [0, 0.025, 0, 0, 0, 0, 0], "Cu from the precursor alone, if its residues can form solids, and its carbon graphite, with no barrier": [0, 0.025, 0, 0, 0, 0.17, 8.0], "atoms from Al(CH3CH(CH2)CH3)3 alone, in one dose after a long exposure of the clean face": [11, 320, 5100, 50000, 330000, 1400000, 2900000], "C left in broken ligands by its first dose": [0, 0.53, 9.9, 20, 21, 21, 21]}, "r²SCAN+rVV10": {"outcomes": {"50 to 100 °C": "self-limited growth, off the film's composition", "125 °C": "growth, off the film's composition, with solid C favoured; a dose converts or removes nearly all of the main solid within reach, so the amounts may depend on that assumed depth; the co-reactant by itself, from the clean face, goes on depositing its own metal", "150 °C": "growth, with solid C favoured; a dose converts or removes nearly all of the main solid within reach, so the amounts may depend on that assumed depth; the co-reactant by itself, from the clean face, goes on depositing its own metal", "175 to 200 °C": "the cycles deposit an excess of the co-reactant's metal, off the film's composition, with solid C favoured; a dose converts or removes nearly all of the main solid within reach, so the amounts may depend on that assumed depth; the co-reactant by itself, from the clean face, goes on depositing its own metal", "225 to 600 °C": "unlimited growth, off the film's composition, with solid C favoured; a dose converts or removes nearly all of the main solid within reach, so the amounts may depend on that assumed depth; the co-reactant by itself, from the clean face, goes on depositing its own metal", "625 to 650 °C": "the cycles deposit an excess of the co-reactant's metal, off the film's composition; a dose converts or removes nearly all of the main solid within reach, so the amounts may depend on that assumed depth; the co-reactant by itself, from the clean face, goes on depositing its own metal"}, "°C": [100, 150, 200, 250, 300, 350, 400], "Cu in a cycle": [8.5, 22, 29, 40, 40, 37, 37], "Al in a cycle": [2.3, 33, 680, 8000, 65000, 360000, 1400000], "Cu from the precursor alone, with no sink for its carbon": [0, 0.025, 0, 0, 0, 0, 0], "Cu from the precursor alone, if its residues can form solids, and its carbon graphite, with no barrier": [0, 0.025, 0, 0, 0, 0, 0.54], "atoms from Al(CH3CH(CH2)CH3)3 alone, in one dose after a long exposure of the clean face": [1.2, 42, 750, 8400, 65000, 360000, 1400000], "C left in broken ligands by its first dose": [0, 0.21, 6.7, 21, 21, 21, 21]}, "optB88-vdW": {"outcomes": {"50 to 75 °C": "self-limited growth, off the film's composition", "100 °C": "self-limited growth, off the film's composition; a dose converts or removes nearly all of the main solid within reach, so the amounts may depend on that assumed depth", "125 °C": "growth, off the film's composition; a dose converts or removes nearly all of the main solid within reach, so the amounts may depend on that assumed depth; the co-reactant by itself, from the clean face, goes on depositing its own metal", "150 °C": "growth; a dose converts or removes nearly all of the main solid within reach, so the amounts may depend on that assumed depth; the co-reactant by itself, from the clean face, goes on depositing its own metal", "175 to 650 °C": "unlimited growth, off the film's composition, with solid C favoured; a dose converts or removes nearly all of the main solid within reach, so the amounts may depend on that assumed depth; the co-reactant by itself, from the clean face, goes on depositing its own metal"}, "°C": [100, 150, 200, 250, 300, 350, 400], "Cu in a cycle": [12, 29, 32, 39, 41, 41, 41], "Al in a cycle": [2.6, 58, 1400, 15000, 120000, 620000, 2400000], "Cu from the precursor alone, with no sink for its carbon": [0, 0.029, 0, 0, 0, 0, 0], "Cu from the precursor alone, if its residues can form solids, and its carbon graphite, with no barrier": [0, 0.029, 0, 0, 0.019, 0.89, 16], "atoms from Al(CH3CH(CH2)CH3)3 alone, in one dose after a long exposure of the clean face": [2.5, 76, 1400, 15000, 120000, 620000, 2400000], "C left in broken ligands by its first dose": [0, 0.12, 4.8, 18, 21, 21, 21]}, "RPBE": {"outcomes": {"50 to 75 °C": "no growth of CuAl2", "100 to 525 °C": "no growth of CuAl2, with solid C favoured", "550 to 575 °C": "self-limited growth, off the film's composition, with solid C favoured", "600 to 650 °C": "unlimited growth, off the film's composition, with solid C favoured"}, "°C": [100, 150, 200, 250, 300, 350, 400], "Cu in a cycle": [0.014, 0.017, 0, 0.0052, 0.017, 0.03, 0.013], "Al in a cycle": [0, 0, 0, 0, 0, 0, 0], "Cu from the precursor alone, with no sink for its carbon": [0.0072, 0.022, 0, 0.0054, 0.017, 0.03, 0], "Cu from the precursor alone, if its residues can form solids, and its carbon graphite, with no barrier": [0.0072, 0.022, 0, 0.0054, 0.018, 0.072, 0.45], "still_changing_in_the_last_cycle": "75, 150 to 200, 400 to 450 and 550 to 650 °C", "earlier_cycles_that_did_grow_where_the_last_doesn't,_if_ten_or_more": {"125 °C": 14, "175 °C": 11, "200 °C": 11, "225 °C": 10, "250 °C": 11, "275 °C": 12, "300 °C": 12, "325 °C": 13, "350 °C": 13, "375 °C": 10, "400 °C": 10}, "C left in broken ligands by its first dose": [0.014, 0.86, 3.9, 3.6, 3.1, 2.7], "at_400_°C_where_the_cycles_give_no_growth": {"left_on_each_nm2": {"Cu*": 7.0, "cyclo[CCCHCHCH]*": 2.5, "CHCC*": 0.4, "C*": 0.26}, "most_limiting_step": "None was confirmed. Making (Cp)* + H* → CpH* ten times faster both ways raises the growth a few cycles later from 0.0091 to 0.02, the most of 9 tried that pile up no residue, but that gain fades. Over the last 20 of 200 more cycles the mean growth is 0.0022 with that haste, and 0.0015 without. No other step was followed so long."}}, "rev-vdW-DF2, if every adsorbate crowds every other": {"50 to 75 °C": "no growth of CuAl2", "100 to 175 °C": "no growth of CuAl2, with solid C favoured; the co-reactant by itself, from the clean face, goes on depositing its own metal", "200 °C": "growth, with solid C favoured; a dose converts or removes nearly all of the main solid within reach, so the amounts may depend on that assumed depth; the co-reactant by itself, from the clean face, goes on depositing its own metal", "225 °C": "unlimited growth, with solid C favoured; a dose converts or removes nearly all of the main solid within reach, so the amounts may depend on that assumed depth; the co-reactant by itself, from the clean face, goes on depositing its own metal", "250 to 600 °C": "no growth of CuAl2, with solid C favoured; the co-reactant by itself, from the clean face, goes on depositing its own metal", "625 °C": "growth, off the film's composition, with solid C favoured; the co-reactant by itself, from the clean face, goes on depositing its own metal", "650 °C": "no growth of CuAl2, with solid C favoured; the co-reactant by itself, from the clean face, goes on depositing its own metal"}}, "one_simulated_cycle": {"about": "Cycle 20 of rev-vdW-DF2's simulation at 75 °C, on each nm². Only the largest amounts are given.", "doses": [{"dose": "Cu(P(CH3)3)Cp", "gases_given_off_less_taken_up": {"P(CH3)3(g)": 14, "Cu(P(CH3)3)Cp(g)": -14, "CpH(g)": 7.4, "CH3C(CH2)CH3(g)": 3.1, "Al(CH3CH(CH2)CH3)2Cp(g)": 0.63}, "left_after_its_purge": {"Cu*": 6.5, "Al(Cp)*": 2.2, "Cu(Cp)*": 2.1, "(Cp)*": 1.6}, "change_in_solids": {"Cu(s)": 20, "Cu3Al(s)": -2.7}}, {"dose": "Al(CH3CH(CH2)CH3)3", "gases_given_off_less_taken_up": {"CH3C(CH2)CH3(g)": 13, "Al(CH3CH(CH2)CH3)3(g)": -9.6, "Al(CH3CH(CH2)CH3)2Cp(g)": 5.9, "H2(g)": 4.2}, "left_after_its_purge": {"Cu*": 6.5, "H*": 4.3, "CH3CH(CH2)CH3*": 4.3, "Al(CH3CH(CH2)CH3)2*": 0.065}, "change_in_solids": {"Cu(s)": -15, "Cu3Al(s)": 5.7, "Cu9Al4(s)": 0.025}}]}, "simulated_window_up_to_400_°C": {"rev-vdW-DF2": "none", "r²SCAN+rVV10": "none", "optB88-vdW": "none", "RPBE": "none", "agreement": "No functional has one.", "rev-vdW-DF2, if every adsorbate crowds every other": "none", "self-limited growth, without the window's other conditions": {"rev-vdW-DF2": "50 to 75 °C", "r²SCAN+rVV10": "50 to 100 °C", "optB88-vdW": "50 to 100 °C", "RPBE": "none"}}}